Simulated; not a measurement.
{"formula": "RbSrCl3", "space_group": "Pnma", "property": "infrared spectrum", "method": {"name": "r²SCAN+rVV10, from the harmonic vibrations at Γ and the Born charges, with the response to a field in r²SCAN", "program": "dft", "known_error": "In our tests of r²SCAN on 200 measured infrared and Raman lines of 41 crystals, half of the frequencies were within 1.6% and nine in ten within 7%, soft ones worst, but no intensity was compared with a measurement."}, "notes": ["By symmetry, the optical modes are 7Ag + 5B1g + 7B2g + 5B3g, seen in Raman spectra alone; 9B1u + 7B2u + 9B3u, seen in infrared spectra alone; and 8Au, seen in neither.", "Only a few kinds of bond are examined in naming a mode's motion, so it may also stretch others.", "The lines are at their harmonic, transverse frequencies. Stability away from Γ wasn't calculated. Intensities are areas, averaged over directions and for a mole of the formula as it's written. A relative one has the largest as 100, and is null where symmetry forbids the line. Brackets give the direction of the field that is absorbed. Only the main shares of the kinetic energy are given.", "The remaining notes are on the crystal's structure and ground state.", "The gap of a halide in r²SCAN+rVV10 is typically 25 to 35% too narrow, by our tests."], "caution": "Some of these results are doubtful; see the notes after them.", "values": {"infrared_active_lines": 25, "strongest_line_cm-1": 217, "its_intensity_km_per_mol": 130, "total_intensity_km_per_mol": 613, "highest_polar_longitudinal_frequency_cm-1": 262, "lines": [{"frequency_cm-1": 26, "symmetry": "Au", "relative_intensity": null, "raman_active": false, "kinetic_energy": "Cl 44%, Rb 37%, Sr 20%"}, {"frequency_cm-1": 43, "symmetry": "B1u (∥ c)", "relative_intensity": 0, "raman_active": false, "kinetic_energy": "Rb 44%, Cl 43%"}, {"frequency_cm-1": 44, "symmetry": "B2u (∥ b)", "relative_intensity": 8, "raman_active": false, "kinetic_energy": "Cl 50%, Sr 43%"}, {"frequency_cm-1": 46, "symmetry": "B1g", "relative_intensity": null, "raman_active": true, "kinetic_energy": "Cl 59%, Rb 41%"}, {"frequency_cm-1": 48, "symmetry": "Ag", "relative_intensity": null, "raman_active": true, "kinetic_energy": "Cl 52%, Rb 48%"}, {"frequency_cm-1": 50, "symmetry": "B2g", "relative_intensity": null, "raman_active": true, "kinetic_energy": "Rb 70%, Cl 30%"}, {"frequency_cm-1": 50, "symmetry": "B3u (∥ a)", "relative_intensity": 3, "raman_active": false, "kinetic_energy": "Rb 58%, Cl 27%"}, {"frequency_cm-1": 54, "symmetry": "B3g", "relative_intensity": null, "raman_active": true, "kinetic_energy": "Rb 84%, Cl 16%"}, {"frequency_cm-1": 56, "symmetry": "Au", "relative_intensity": null, "raman_active": false, "kinetic_energy": "Sr 63%, Cl 23%"}, {"frequency_cm-1": 57, "symmetry": "Ag", "relative_intensity": null, "raman_active": true, "kinetic_energy": "Rb 52%, Cl 48%"}, {"frequency_cm-1": 58, "symmetry": "B2u (∥ b)", "relative_intensity": 8, "raman_active": false, "kinetic_energy": "Rb 43%, Sr 34%, Cl 22%"}, {"frequency_cm-1": 60, "symmetry": "Au", "relative_intensity": null, "raman_active": false, "kinetic_energy": "Sr 56%, Rb 25%, Cl 19%"}, {"frequency_cm-1": 65, "symmetry": "Au", "relative_intensity": null, "raman_active": false, "kinetic_energy": "Cl 81%"}, {"frequency_cm-1": 66, "symmetry": "B1u (∥ c)", "relative_intensity": 11, "raman_active": false, "kinetic_energy": "Cl 60%, Rb 35%"}, {"frequency_cm-1": 69, "symmetry": "B1g", "relative_intensity": null, "raman_active": true, "kinetic_energy": "Cl 60%, Rb 40%"}, {"frequency_cm-1": 70, "symmetry": "B3u (∥ a)", "relative_intensity": 8, "raman_active": false, "kinetic_energy": "Cl 65%, Rb 18%, Sr 17%"}, {"frequency_cm-1": 71, "symmetry": "B2g", "relative_intensity": null, "raman_active": true, "kinetic_energy": "Rb 52%, Cl 48%"}, {"frequency_cm-1": 72, "symmetry": "B3u (∥ a)", "relative_intensity": 1, "raman_active": false, "kinetic_energy": "Sr 37%, Rb 36%, Cl 28%"}, {"frequency_cm-1": 73, "symmetry": "B1u (∥ c)", "relative_intensity": 1, "raman_active": false, "kinetic_energy": "Cl 50%, Sr 26%, Rb 24%"}, {"frequency_cm-1": 75, "symmetry": "Ag", "relative_intensity": null, "raman_active": true, "kinetic_energy": "Rb 64%, Cl 36%"}, {"frequency_cm-1": 80, "symmetry": "B3g", "relative_intensity": null, "raman_active": true, "kinetic_energy": "Cl 87%"}, {"frequency_cm-1": 80, "symmetry": "B2g", "relative_intensity": null, "raman_active": true, "kinetic_energy": "Rb 50%, Cl 50%"}, {"frequency_cm-1": 82, "symmetry": "B2u (∥ b)", "relative_intensity": 17, "raman_active": false, "kinetic_energy": "Cl 56%, Sr 41%"}, {"frequency_cm-1": 84, "symmetry": "B3u (∥ a)", "relative_intensity": 0, "raman_active": false, "kinetic_energy": "Cl 89%"}, {"frequency_cm-1": 90, "symmetry": "Ag", "relative_intensity": null, "raman_active": true, "kinetic_energy": "Cl 89%"}, {"frequency_cm-1": 91, "symmetry": "B1u (∥ c)", "relative_intensity": 15, "raman_active": false, "kinetic_energy": "Cl 57%, Sr 24%, Rb 19%"}, {"frequency_cm-1": 100, "symmetry": "Au", "relative_intensity": null, "raman_active": false, "kinetic_energy": "Cl 61%, Sr 31%"}, {"frequency_cm-1": 103, "symmetry": "B2u (∥ b)", "relative_intensity": 15, "raman_active": false, "kinetic_energy": "Cl 59%, Sr 25%, Rb 16%"}, {"frequency_cm-1": 103, "symmetry": "B2g", "relative_intensity": null, "raman_active": true, "kinetic_energy": "Cl 87%"}, {"frequency_cm-1": 113, "symmetry": "B3u (∥ a)", "relative_intensity": 4, "raman_active": false, "kinetic_energy": "Cl 45%, Rb 36%, Sr 19%"}, {"frequency_cm-1": 115, "symmetry": "B1u (∥ c)", "relative_intensity": 14, "raman_active": false, "kinetic_energy": "Cl 40%, Rb 39%, Sr 21%"}, {"frequency_cm-1": 118, "symmetry": "B1g", "relative_intensity": null, "raman_active": true, "kinetic_energy": "Cl 82%, Rb 18%"}, {"frequency_cm-1": 120, "symmetry": "B3u (∥ a)", "relative_intensity": 41, "raman_active": false, "kinetic_energy": "Cl 74%, Rb 16%"}, {"frequency_cm-1": 123, "symmetry": "B1u (∥ c)", "relative_intensity": 0, "raman_active": false, "kinetic_energy": "Cl 89%"}, {"frequency_cm-1": 123, "symmetry": "Ag", "relative_intensity": null, "raman_active": true, "kinetic_energy": "Cl 81%, Rb 19%"}, {"frequency_cm-1": 129, "symmetry": "B3g", "relative_intensity": null, "raman_active": true, "kinetic_energy": "Cl 97%"}, {"frequency_cm-1": 131, "symmetry": "Ag", "relative_intensity": null, "raman_active": true, "kinetic_energy": "Cl 95%"}, {"frequency_cm-1": 132, "symmetry": "B2g", "relative_intensity": null, "raman_active": true, "kinetic_energy": "Cl 94%"}, {"frequency_cm-1": 138, "symmetry": "B2g", "relative_intensity": null, "raman_active": true, "kinetic_energy": "Cl 91%"}, {"frequency_cm-1": 156, "symmetry": "B2u (∥ b)", "relative_intensity": 17, "raman_active": false, "kinetic_energy": "Sr 74%, Cl 26%", "motion": "stretches Sr–Cl"}, {"frequency_cm-1": 157, "symmetry": "Au", "relative_intensity": null, "raman_active": false, "kinetic_energy": "Sr 76%, Cl 22%", "motion": "stretches Sr–Cl"}, {"frequency_cm-1": 159, "symmetry": "B1u (∥ c)", "relative_intensity": 29, "raman_active": false, "kinetic_energy": "Sr 68%, Cl 31%", "motion": "stretches Sr–Cl"}, {"frequency_cm-1": 164, "symmetry": "B3u (∥ a)", "relative_intensity": 3, "raman_active": false, "kinetic_energy": "Sr 72%, Cl 27%", "motion": "stretches Sr–Cl"}, {"frequency_cm-1": 166, "symmetry": "B1u (∥ c)", "relative_intensity": 2, "raman_active": false, "kinetic_energy": "Sr 82%, Cl 16%", "motion": "stretches Sr–Cl"}, {"frequency_cm-1": 182, "symmetry": "B3u (∥ a)", "relative_intensity": 2, "raman_active": false, "kinetic_energy": "Sr 67%, Cl 32%", "motion": "stretches Sr–Cl"}, {"frequency_cm-1": 197, "symmetry": "B1g", "relative_intensity": null, "raman_active": true, "kinetic_energy": "Cl 100%", "motion": "stretches Sr–Cl"}, {"frequency_cm-1": 198, "symmetry": "Ag", "relative_intensity": null, "raman_active": true, "kinetic_energy": "Cl 100%", "motion": "stretches Sr–Cl"}, {"frequency_cm-1": 201, "symmetry": "B3g", "relative_intensity": null, "raman_active": true, "kinetic_energy": "Cl 100%", "motion": "stretches Sr–Cl"}, {"frequency_cm-1": 216, "symmetry": "B2u (∥ b)", "relative_intensity": 5, "raman_active": false, "kinetic_energy": "Cl 75%, Sr 25%", "motion": "stretches Sr–Cl"}, {"frequency_cm-1": 217, "symmetry": "Au", "relative_intensity": null, "raman_active": false, "kinetic_energy": "Cl 76%, Sr 24%", "motion": "stretches Sr–Cl"}, {"frequency_cm-1": 217, "symmetry": "B3u (∥ a)", "relative_intensity": 100, "raman_active": false, "kinetic_energy": "Cl 76%, Sr 24%", "motion": "stretches Sr–Cl"}, {"frequency_cm-1": 218, "symmetry": "B1u (∥ c)", "relative_intensity": 78, "raman_active": false, "kinetic_energy": "Cl 77%, Sr 23%", "motion": "stretches Sr–Cl"}, {"frequency_cm-1": 224, "symmetry": "Au", "relative_intensity": null, "raman_active": false, "kinetic_energy": "Cl 74%, Sr 26%", "motion": "stretches Sr–Cl"}, {"frequency_cm-1": 225, "symmetry": "B2u (∥ b)", "relative_intensity": 86, "raman_active": false, "kinetic_energy": "Cl 74%, Sr 25%", "motion": "stretches Sr–Cl"}, {"frequency_cm-1": 231, "symmetry": "B1g", "relative_intensity": null, "raman_active": true, "kinetic_energy": "Cl 99%", "motion": "stretches Sr–Cl"}, {"frequency_cm-1": 233, "symmetry": "B2g", "relative_intensity": null, "raman_active": true, "kinetic_energy": "Cl 100%", "motion": "stretches Sr–Cl"}, {"frequency_cm-1": 240, "symmetry": "B3g", "relative_intensity": null, "raman_active": true, "kinetic_energy": "Cl 100%", "motion": "stretches Sr–Cl"}]}, "structure": {"cell": {"a": 7.98, "b": 10.88, "c": 7.514}, "sites": [["Rb", "4c", 0.0733, 0.25, 0.4746], ["Sr", "4a", 0, 0, 0], ["Cl", "4c", 0.4646, 0.25, 0.6088], ["Cl", "8d", 0.1981, 0.5558, 0.6918]], "relaxed_in": "r²SCAN+rVV10", "starting_structure": "a calculated one from the Materials Cloud three-dimensional crystals database, as copied in the data set Massive Atomic Diversity"}, "ground_state": {"method": "r²SCAN+rVV10", "program": "dft", "energy_above_hull_meV_per_atom": 33, "magnetic_order": "none"}, "notes_on_the_results": {"notes": ["The second strongest line, at 225 cm⁻¹, is 86% as strong as the strongest, so a small error could make them change places.", "The Born charges, as means over directions and each element's atoms, are 1.19 for Rb, 2.36 for Sr and −1.18 for Cl. A line's dipole needn't follow from the mean Born charges, since their principal values run from −1.70 to −0.85 for Cl."]}, "run_times": {"this_property": ["r²SCAN+rVV10 finite-difference Γ-point phonons with their ground state (20 atoms, 3×3×3 k-mesh): 3.5 min on 16 vCPUs (AMD EPYC).", "r²SCAN DFPT permittivity and Born charges with their ground state (20 atoms, 3×3×3 k-mesh, further k-points of its own for the field's response): 17 s on 16 vCPUs (AMD EPYC).", "Together these used 61 vCPU-minutes."]}}